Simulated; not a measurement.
{"formula": "Eu6IO12", "space_group": "R-3", "property": "electric field gradients and quadrupole couplings", "method": {"name": "r²SCAN", "program": "dft", "known_error": "In our tests on 74 crystals, none a known magnet or with a U, 83 quadrupole couplings lay typically 10% from the measured ones, but small ones can be far off, and in four salts with nearly degenerate d orbitals Fe's Mössbauer splittings were mostly 1.6 to 3 times too large."}, "notes": ["The gradients are for atoms at rest. Vzz is the tensor's principal value of largest size. A coupling is the size of eQVzz/h, for the isotope's tabulated quadrupole moment Q (Stone, IAEA, INDC(NDS)-0833, 2021). A site's number counts its element's sites in the structure's order.", "Spin–orbit coupling is left out, which can move the gradients at and beside Eu and I. In our tests it moved some heavy elements' by next to nothing, and Bi's in Bi₂Se₃ by over half.", "The gradients are those of the magnetic state, whose order, uneven filling of the orbitals or slight distortion can give a site a gradient or an asymmetry that the structure's symmetry forbids. Where it makes a site's atoms differ, the largest is given. An NQR line leaves out the hyperfine field of that order, which would split it.", "The remaining notes are on the crystal's structure and ground state.", "r²SCAN can make the volume of a compound of divalent Eu 5% too small. It also binds trivalent Eu too weakly, by about 0.6 eV for each Eu atom beyond its usual error, in our test against measurement.", "r²SCAN can choose the wrong magnetic order in a metal."], "caution": "Some of these results are doubtful; see the notes after them.", "values": {"sites": {"Eu": {"Vzz_1e21_V_per_m2": null}, "I": {"Vzz_1e21_V_per_m2": 0.77, "asymmetry": 0.0, "Vzz_axis": "along c", "isotope": "127I", "quadrupole_coupling_size_MHz": 12.8, "highest_NQR_line_MHz": 3.83}, "O1": {"Vzz_1e21_V_per_m2": 0.67, "asymmetry": 0.19, "isotope": "17O", "quadrupole_coupling_size_MHz": 0.418, "highest_NQR_line_MHz": 0.124}, "O2": {"Vzz_1e21_V_per_m2": 14.4, "asymmetry": 0.06, "isotope": "17O", "quadrupole_coupling_size_MHz": 8.92, "highest_NQR_line_MHz": 2.68}}}, "structure": {"cell": {"a": 10.005, "c": 9.668}, "sites": [["Eu", "18f", 0.0423, 0.2517, 0.6455], ["I", "3a", 0, 0, 0], ["O", "18f", 0.0322, 0.227, 0.4029], ["O", "18f", 0.0435, 0.1765, 0.8921]], "relaxed_in": "r²SCAN", "starting_structure": "a guess, made by putting other elements into another crystal's structure, and relaxing or resizing it with learned potentials"}, "ground_state": {"method": "r²SCAN", "program": "dft", "energy_above_hull_meV_per_atom": 0, "magnetic_order": "ferromagnetic"}, "notes_on_the_results": {"notes": ["In 10²¹ V/m², Vzz comes out as −16.1 (asymmetry 0.51) at Eu. That isn't given as a value, since the f shell isn't half full, and this calculation can't be relied on for which of its orbitals are filled.", "By Löwdin's projections, I's p orbital along the axis of Vzz holds 0.84 electrons, and the two across it 0.82 each on average. These counts move charge from anions to cations, so they compare only between sites with like neighbours, and to about 0.03 electron. In our tests an imbalance of under 0.2 electron followed the gradient poorly.", "At O1 and O2, a coarser mesh of k-points may change the gradient by up to a quarter, or by 0.04 × 10²¹ V/m² where it is small.", "The remaining notes are on the crystal's structure and ground state.", "Its Eu has a moment of about 6 μB, which marks it as trivalent, or nearly so. The real trivalent ion has no moment in its ground state, since its orbital moment, which is left out here, cancels its spin. r²SCAN also puts its one empty majority-spin 4f level at or just above the Fermi level, which closes any real gap or makes it far too narrow.", "r²SCAN puts europium's filled 4f states too high, which often closes a gap, and then makes its magnetic order unreliable. In that functional the crystal's electrons nearly fill whole bands, so the real one may well be a semiconductor."]}, "run_times": {"this_property": ["r²SCAN single point with electric field gradients, 2 runs (19 atoms, spin-polarised): 40 s (320 k-points) and 4.0 min (800 k-points) on 16 vCPUs.", "r²SCAN single point (19 atoms, 8×8×8 k-mesh, spin-polarised): 2.5 min on 16 vCPUs (Intel Xeon).", "Together these used 1.9 vCPU-hours."]}}